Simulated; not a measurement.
{"material": "amorphous Ti₀.₆Hf₀.₄O₁.₄₅N₀.₃₆ on 4H-SiC", "family": "amorphous insulators on GaN and silicon carbide", "design": {"channel": "4H-SiC", "host": "Ti", "guest": "Hf", "share": 0.4, "nitrogen": 0.2}, "what": "one cell of amorphous Ti₀.₆Hf₀.₄O₁.₄₅N₀.₃₆", "formula": "Hf15Ti22N14O53", "method": "Quenched from the melt with the learned potential PET-MAD, which also gave the vibrations, and relaxed with its cell in r²SCAN (our DFT code). The gap with vibrations is from one snapshot, so its difference from the gap at rest is noisy. A gap is at Γ. It passes over one filled level for every 20 anions, and up to as many empty ones that are spread over fewer than ten atoms. The optical permittivity is from r²SCAN in VASP.", "check_against_measurements": {"summary": "Barriers for holes were compared with 18 photoemission values from three groups, mostly of simple oxides on GaN. A change of insulator within one group's values was 0.63 eV off, against 1.03 eV for predicting no change, but among the metal oxides alone it was hardly better than predicting no change. Barriers for electrons failed the same check (1.6 eV off, no better than no change), and oxynitrides, the interface's own dipole and the other properties are unchecked.", "properties": {"barrier for holes": {"bar": "missed, with an error in a change of 0.63 eV, where 0.5 was allowed and predicting no change gives 1.03", "least_change_taken_as_resolved": "0.65 eV"}}, "failed": {"barrier for electrons": "an error in a change of 1.63 eV, against a bar of 0.50 and 1.60 for predicting no change"}}, "known_limit": "Against 12 measured cases on GaN and SiC, ten of this method's conduction edges were within about 0.8 eV, as often high as low. MgO's was about 3 eV too low, and that of an oxide of Al and Ti 1.5 eV too high. So a change in the barrier for electrons between insulators was no better than predicting none.", "caveats": ["By our own rule, a cell is partly crystallised if its cations' strongest Bragg peak is over half a perfect crystal's. Glassy ones have 0.15 to 0.4 of it, and some lie between.", "The hybrid's gaps of these glasses can miss those of real films by about 2 eV either way. Silica's is 9.9 eV against a measured 8.9 (Afanas'ev and Stesmans, 2000), and MgO's barriers on GaN are 2.3 eV for holes and 0.1 for electrons, against a measured 1.2 and 2.8 (Supardan and colleagues, 2019)."], "quench_ps": 13.8, "partly_crystallised": false, "density_g_cm3": 6.167, "optical_permittivity_zz": 5.409, "gap_ev": {"r2scan": 2.717, "hse06": 3.635, "dielectric_dependent_pbe0": 3.839, "dielectric_dependent_pbe0_with_vibrations": 3.561}, "cations": {"Hf": {"anions_around": 6.333, "median_bond_angstrom": 2.104}, "Ti": {"anions_around": 5.545, "median_bond_angstrom": 1.958}}, "largest_force_left_ev_angstrom": 0.54, "structure_from_learned_potential": {"lattice_angstrom": [[10.898, 0.0, 0.0], [0.0, 10.898, 0.0], [0.0, 0.0, 10.898]], "sites_fractional": [["Hf", 0.491, 0.0493, 0.2038], ["O", 0.3165, 0.7218, 0.9534], ["O", 0.2724, 0.8711, 0.4242], ["Hf", 0.4504, 0.5818, 0.0749], ["O", 0.8494, 0.8787, 0.1797], ["N", 0.7264, 0.9264, 0.9572], ["O", 0.5213, 0.3286, 0.3828], ["Ti", 0.3113, 0.7784, 0.2983], ["O", 0.5205, 0.0838, 0.3857], ["O", 0.6738, 0.2524, 0.9076], ["O", 0.6137, 0.7018, 0.7017], ["O", 0.8556, 0.2794, 0.7298], ["O", 0.8268, 0.2173, 0.2855], ["N", 0.8414, 0.7405, 0.7424], ["Ti", 0.0023, 0.8172, 0.235], ["Hf", 0.5383, 0.3579, 0.5738], ["Ti", 0.3691, 0.217, 0.3893], ["O", 0.0831, 0.3982, 0.1342], ["Hf", 0.2878, 0.8004, 0.7709], ["Ti", 0.9613, 0.8742, 0.7521], ["O", 0.4509, 0.5006, 0.915], ["Hf", 0.9271, 0.9621, 0.0162], ["Ti", 0.1829, 0.1065, 0.8881], ["O", 0.4008, 0.3915, 0.6883], ["N", 0.1408, 0.1816, 0.7329], ["O", 0.2354, 0.6077, 0.75], ["O", 0.4402, 0.6896, 0.3593], ["Ti", 0.1436, 0.3467, 0.4476], ["O", 0.6265, 0.9189, 0.2309], ["O", 0.1496, 0.7209, 0.2931], ["O", 0.6842, 0.2256, 0.5424], ["O", 0.3516, 0.177, 0.8243], ["Ti", 0.4019, 0.85, 0.0069], ["Hf", 0.919, 0.6026, 0.4305], ["O", 0.685, 0.4348, 0.6532], ["Ti", 0.0829, 0.457, 0.9682], ["N", 0.9627, 0.2446, 0.5184], ["N", 0.9461, 0.6249, 0.2275], ["Ti", 0.6121, 0.0704, 0.5279], ["Hf", 0.9389, 0.271, 0.1399], ["O", 0.1544, 0.4197, 0.6008], ["Hf", 0.6735, 0.8758, 0.7757], ["Ti", 0.117, 0.5535, 0.2106], ["Ti", 0.6837, 0.8204, 0.0979], ["Ti", 0.7516, 0.5987, 0.6628], ["O", 0.5033, 0.5256, 0.4973], ["Hf", 0.9697, 0.1379, 0.6876], ["N", 0.2839, 0.9627, 0.9057], ["O", 0.4807, 0.8576, 0.837], ["Ti", 0.4365, 0.0344, 0.8325], ["Ti", 0.7934, 0.3599, 0.8598], ["Hf", 0.0968, 0.8502, 0.4921], ["Ti", 0.0827, 0.5532, 0.6603], ["O", 0.2145, 0.3915, 0.8987], ["O", 0.376, 0.7523, 0.6236], ["O", 0.0146, 0.5527, 0.8302], ["O", 0.3114, 0.5748, 0.2019], ["N", 0.9089, 0.5099, 0.6029], ["N", 0.8489, 0.1303, 0.0487], ["O", 0.79, 0.677, 0.0287], ["O", 0.4474, 0.1903, 0.5695], ["O", 0.8276, 0.9804, 0.7198], ["N", 0.9262, 0.798, 0.4103], ["O", 0.1205, 0.1573, 0.0387], ["N", 0.0784, 0.9135, 0.1156], ["O", 0.7694, 0.0229, 0.439], ["O", 0.0153, 0.0239, 0.8501], ["Ti", 0.4328, 0.496, 0.3335], ["N", 0.5499, 0.4808, 0.2016], ["O", 0.5833, 0.0261, 0.7065], ["Ti", 0.7935, 0.5841, 0.1695], ["O", 0.1173, 0.8296, 0.6898], ["O", 0.5029, 0.0333, 0.0065], ["O", 0.7995, 0.4096, 0.1477], ["O", 0.355, 0.8984, 0.1774], ["O", 0.7809, 0.4326, 0.4025], ["O", 0.6049, 0.8754, 0.5037], ["O", 0.3259, 0.9918, 0.677], ["O", 0.7387, 0.6677, 0.4996], ["O", 0.2242, 0.1815, 0.4838], ["O", 0.0669, 0.9724, 0.3401], ["O", 0.0805, 0.6599, 0.5293], ["Hf", 0.5198, 0.7109, 0.5357], ["Ti", 0.8309, 0.357, 0.5527], ["O", 0.6151, 0.1858, 0.1571], ["N", 0.2941, 0.3816, 0.3736], ["O", 0.0069, 0.9977, 0.5686], ["N", 0.3327, 0.1433, 0.2407], ["Hf", 0.9334, 0.1065, 0.3977], ["O", 0.1089, 0.6022, 0.0478], ["Ti", 0.687, 0.1172, 0.0082], ["Hf", 0.1667, 0.0636, 0.196], ["Ti", 0.89, 0.6578, 0.8843], ["Hf", 0.7415, 0.843, 0.3774], ["N", 0.5346, 0.7469, 0.0627], ["O", 0.9335, 0.3562, 0.9569], ["O", 0.7079, 0.6967, 0.257], ["O", 0.9787, 0.8055, 0.9102], ["Hf", 0.6739, 0.3336, 0.2693], ["O", 0.0533, 0.4691, 0.3665], ["O", 0.0555, 0.1931, 0.2711], ["Ti", 0.2891, 0.149, 0.6482], ["Ti", 0.3302, 0.4744, 0.8073], ["O", 0.7719, 0.5276, 0.8419]]}, "structure_after_r2scan": {"lattice_angstrom": [[10.663, -0.132, -0.068], [-0.132, 10.702, 0.174], [-0.068, 0.174, 11.271]], "sites_fractional": [["Hf", 0.5035, 0.0462, 0.2184], ["O", 0.3126, 0.6968, 0.9863], ["O", 0.2895, 0.7945, 0.4438], ["Hf", 0.4499, 0.5754, 0.0681], ["O", 0.8495, 0.8493, 0.1308], ["N", 0.7363, 0.9447, 0.9457], ["O", 0.5302, 0.3588, 0.3968], ["Ti", 0.3176, 0.7554, 0.2821], ["O", 0.5728, 0.1332, 0.3648], ["O", 0.6711, 0.2521, 0.8968], ["O", 0.605, 0.7169, 0.6818], ["O", 0.8649, 0.2784, 0.7272], ["O", 0.8266, 0.1999, 0.2945], ["N", 0.8317, 0.7528, 0.7689], ["Ti", 0.9878, 0.8125, 0.2287], ["Hf", 0.5373, 0.3697, 0.5826], ["Ti", 0.3762, 0.2402, 0.39], ["O", 0.0802, 0.3978, 0.1234], ["Hf", 0.1948, 0.734, 0.8468], ["Ti", 0.9602, 0.8755, 0.743], ["O", 0.4637, 0.4892, 0.9141], ["Hf", 0.9386, 0.9709, 0.0074], ["Ti", 0.2046, 0.0889, 0.8761], ["O", 0.391, 0.3514, 0.6922], ["N", 0.1518, 0.2014, 0.7393], ["O", 0.2639, 0.5884, 0.7568], ["O", 0.466, 0.6956, 0.3529], ["Ti", 0.1537, 0.3721, 0.4469], ["O", 0.6482, 0.9165, 0.2408], ["O", 0.1452, 0.7158, 0.2581], ["O", 0.6862, 0.2375, 0.5607], ["O", 0.3676, 0.1187, 0.7994], ["Ti", 0.4173, 0.8545, 0.9946], ["Hf", 0.883, 0.5936, 0.4187], ["O", 0.6788, 0.4398, 0.6817], ["Ti", 0.0682, 0.4482, 0.9605], ["N", 0.9644, 0.2364, 0.5166], ["N", 0.9235, 0.6233, 0.2322], ["Ti", 0.6138, 0.0793, 0.5258], ["Hf", 0.9278, 0.2739, 0.1483], ["O", 0.1606, 0.4604, 0.5801], ["Hf", 0.6776, 0.8847, 0.7745], ["Ti", 0.0733, 0.5565, 0.2088], ["Ti", 0.6784, 0.8494, 0.0842], ["Ti", 0.7463, 0.6203, 0.6769], ["O", 0.4859, 0.5453, 0.5229], ["Hf", 0.9807, 0.1409, 0.6856], ["N", 0.2703, 0.9134, 0.8776], ["O", 0.5065, 0.8642, 0.8573], ["Ti", 0.3868, 0.9466, 0.7414], ["Ti", 0.7801, 0.365, 0.8339], ["Hf", 0.1159, 0.8581, 0.4962], ["Ti", 0.0634, 0.5801, 0.6393], ["O", 0.2167, 0.3911, 0.9137], ["O", 0.3604, 0.7913, 0.6773], ["O", 0.0362, 0.5729, 0.8217], ["O", 0.333, 0.5893, 0.2091], ["N", 0.9061, 0.5114, 0.6038], ["N", 0.8544, 0.1335, 0.0491], ["O", 0.7691, 0.6589, 0.0341], ["O", 0.4556, 0.1885, 0.5476], ["O", 0.8294, 0.9941, 0.7195], ["N", 0.9328, 0.876, 0.3744], ["O", 0.1862, 0.1326, 0.0258], ["N", 0.0728, 0.9273, 0.1298], ["O", 0.7691, 0.0244, 0.4693], ["O", 0.0253, 0.0246, 0.8437], ["Ti", 0.4518, 0.5163, 0.3376], ["N", 0.5689, 0.4894, 0.2025], ["O", 0.566, 0.0034, 0.6772], ["Ti", 0.7418, 0.5748, 0.1776], ["O", 0.0942, 0.7754, 0.6818], ["O", 0.5332, 0.9919, 0.0471], ["O", 0.7958, 0.4057, 0.1693], ["O", 0.35, 0.9029, 0.1928], ["O", 0.776, 0.4266, 0.4135], ["O", 0.5677, 0.8845, 0.4812], ["O", 0.2814, 0.0072, 0.6179], ["O", 0.7742, 0.7043, 0.5242], ["O", 0.2274, 0.2167, 0.4865], ["O", 0.1367, 0.0011, 0.3762], ["O", 0.0464, 0.6757, 0.4914], ["Hf", 0.461, 0.7358, 0.5405], ["Ti", 0.8389, 0.3456, 0.5571], ["O", 0.6137, 0.1912, 0.1429], ["N", 0.3037, 0.4059, 0.3669], ["O", 0.0155, 0.9825, 0.5904], ["N", 0.3519, 0.1538, 0.2535], ["Hf", 0.9488, 0.0873, 0.3971], ["O", 0.0351, 0.6033, 0.0318], ["Ti", 0.6878, 0.1195, 0.0036], ["Hf", 0.186, 0.0639, 0.2039], ["Ti", 0.8974, 0.6558, 0.9146], ["Hf", 0.7313, 0.8474, 0.3947], ["N", 0.5378, 0.7411, 0.0698], ["O", 0.9195, 0.3588, 0.9487], ["O", 0.7249, 0.6746, 0.3111], ["O", 0.0125, 0.8038, 0.9005], ["Hf", 0.6689, 0.3068, 0.2826], ["O", 0.0377, 0.4615, 0.3526], ["O", 0.0517, 0.1795, 0.2549], ["Ti", 0.2941, 0.1782, 0.6502], ["Ti", 0.3383, 0.4506, 0.814], ["O", 0.787, 0.5396, 0.8406]]}, "run_times": ["r²SCAN and HSE06 on the channel's crystal in our DFT code (8 atoms): 8 s on 16 vCPUs (Intel Xeon).", "melt, quench and vibrations of the glass with PET-MAD, 6 runs (104 atoms): 2,111 to 2,262 s each on 4 vCPUs (AMD EPYC).", "r²SCAN relaxation of the glass in our DFT code, 6 runs (104 atoms): 177 to 877 s each on 16 vCPUs (AMD EPYC, Intel Xeon).", "levels of the glass in our DFT code, once with HSE06 and twice with dielectric-dependent PBE0, 6 runs (104 atoms): 385 to 1,168 s each on 16 vCPUs (AMD EPYC, Intel Xeon).", "melt and quench of the insulator on the channel with PET-MAD, 10 runs (278 atoms): 1,359 to 2,768 s each on 16 vCPUs (AMD EPYC).", "r²SCAN relaxation of the stack in our DFT code, 10 runs (374 atoms): 246 to 923 s each on 16 vCPUs (AMD EPYC, Intel Xeon)."]}